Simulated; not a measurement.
{"formula": "CaFeF5", "space_group": "P2_1/c", "property": "surface energy and band edges", "of": {"face": "(1 0 -4)", "termination": "half a plane of F, with half a plane of CaFeF at 0.25 Å, half a plane of F at 0.49 Å and 2 F at 1.90 Å beneath it as cut"}, "method": {"name": "r²SCAN+U (U = 2.5 eV on Fe) on a slab, with HSE06 for the band edges that are marked so", "program": "dft", "known_error": "Magnets with a gap are untested, and on ten faces of other crystals ionisation energies were on average 0.8 eV too low in r²SCAN and 0.4 eV off in HSE06, and up to 1.7 and 1.1 too low. No slab in those tests had a U."}, "notes": ["The slab was started in the crystal's magnetic order, and no other was tried at the face.", "The band edges are the crystal's own, and leave out the face's states in the gap.", "The moments are sizes, for each element's outermost atoms, however deep those lie. Each is within a sphere whose radius is about 0.4 of its atom's shortest bond, so a change in that bond at the face changes the value by that alone.", "The cut isn't flat, but goes round some atoms.", "The cut breaks 7.6 Ca–F (2.30 to 2.40 Å) and 3.8 Fe–F (1.98 Å) bonds per nm², for the two new faces together.", "With a U, the d or f electrons at a face may have several states, and no other was sought.", "The slab is bare and stoichiometric. A learned potential (PET-OMat) chose its cut and starting positions, from which r²SCAN+U relaxed it, with its middle held. A reconstruction may have been missed.", "The remaining notes are on the crystal's structure and ground state.", "In our tests on five chlorides and bromides, the gap in r²SCAN with a U was up to 1.5 eV too narrow. We have tested no fluoride, whose gap may be several eV too narrow.", "r²SCAN+U can choose the wrong magnetic order, or give one to a crystal that really has none."], "values": {"surface_energy_J_per_m2": 0.53, "ionisation_energy_eV": 8.11, "electron_affinity_eV": 4.36, "ionisation_energy_hse06_eV": 9.06, "electron_affinity_hse06_eV": 3.97, "gap_at_face_eV": 2.78, "filled_surface_states_above_valence_top_eV": 0.44, "empty_surface_states_below_conduction_bottom_eV": 0.53, "tensile_surface_stress_averaged_over_directions_N_per_m": 0.4, "outer_atoms_move_out_from_slab_middle_A": {"F": {"least": -0.13, "greatest": 0.15}}, "moment_within_spheres_of_topmost_atoms_μB": {"Fe": 3.98}, "their_moment_within_spheres_in_the_crystal_μB": {"Fe": 4.03}}, "structure": {"cell": {"a": 5.494, "b": 10.118, "c": 7.601, "beta": 109.79}, "sites": [["Ca", "4e", 0.0308, 0.02, 0.2549], ["Fe", "4e", 0.3934, 0.2457, 0.6], ["F", "4e", 0.104, 0.1196, 0.5551], ["F", "4e", 0.1434, 0.1117, 0.0037], ["F", "4e", 0.3254, 0.64, 0.3615], ["F", "4e", 0.3467, 0.2023, 0.3371], ["F", "4e", 0.3867, 0.6004, 0.8089]], "relaxed_in": "r²SCAN+U (U = 2.5 eV on Fe)", "starting_structure": "a measured one from the Crystallography Open Database", "slab": {"atoms": 252, "thickness_A": 17.1, "surface_cell": {"a": 10.12, "b": 20.68, "gamma": 90.0}}}, "ground_state": {"method": "r²SCAN+U", "program": "dft", "energy_above_hull_meV_per_atom": 15, "magnetic_order": "antiferromagnetic"}, "notes_on_the_results": {"notes": ["Another cut of this face gives 0.52 J/m²."]}, "run_times": {"this_property": ["The learned potential PET-OMat, first guess at the structure, which DFT may not use (28 atoms): 8 s on 4 vCPUs (Intel Xeon).", "The learned potential PET-OMat, screening and relaxations of candidate slabs, 6 runs: from 8 s (at most 96 atoms) to 11 min (at most 96 atoms, 12 faces) on 16 vCPUs, summing to 24 min.", "r²SCAN+U relaxation in a fixed cell, 2 runs (spin-polarised, cell with vacuum): 53 s (56 atoms, 6 k-points, 5 steps) and 3.9 min (168 atoms, 2 k-points, 7 steps) on 16 vCPUs (AMD EPYC).", "r²SCAN+U single point, 2 runs (spin-polarised, cell with vacuum): 29 s (56 atoms, 8 k-points) and 97 s (168 atoms, 2 k-points) on 16 vCPUs (AMD EPYC).", "r²SCAN+U single point, 2 runs (28 atoms, spin-polarised): 49 s (26 k-points) and 2.3 min (32 k-points) on 4 vCPUs.", "r²SCAN+U relaxation in a fixed cell, 5 runs (spin-polarised, cell with vacuum): from 82 s (56 atoms, 9 k-points, 6 steps) to 8.3 min (252 atoms, 2 k-points, 6 steps) on 16 vCPUs (AMD EPYC), summing to 22 min.", "r²SCAN+U single point, 9 runs (spin-polarised): from 15 s (28 atoms, 36 k-points) to 4.5 min (252 atoms, 2 k-points, cell with vacuum) on 16 vCPUs (AMD EPYC), summing to 17 min.", "r²SCAN+U single point with band energies, 4 runs (spin-polarised): from 16 s (28 atoms, 24 k-points, bands at 1 k-point) to 18 min (252 atoms, 2 k-points, bands at 10 k-points, cell with vacuum) on 16 vCPUs (AMD EPYC), summing to 39 min.", "r²SCAN+U single point with band energies (28 atoms, 12 k-points, bands at 1 k-point, spin-polarised): 29 s on 4 vCPUs (AMD EPYC).", "HSE06 single point with band energies (28 atoms, 12 k-points, bands at 3 k-points, spin-polarised): 78 s on 16 vCPUs (AMD EPYC).", "HSE06 single point, 3 runs (spin-polarised, cell with vacuum): from 3.4 min (56 atoms, 6 k-points) to 16 min (168 atoms, 2 k-points) on 16 vCPUs (AMD EPYC), summing to 34 min.", "Together these used 39 vCPU-hours.", "These runs were for 4 cuts of its faces together."]}}